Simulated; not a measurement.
{"formula": "AgAu6Ga", "space_group": "Amm2", "property": "orbital make-up of the electronic states", "method": {"name": "r²SCAN, with Löwdin's projections of the states", "program": "our DFT code", "known_error": "In our tests on 61 crystals, our DFT code and VASP agreed within 0.05 eV on a centre and 1 point on a share nine times in ten, but another choice of orbitals often changes a share by 10 to 60% of itself, and typically moves a centre by 0.1 eV, or by 0.3 for an early metal's d and 0.7 for a metal's p."}, "notes": ["Our DFT code projects the states on free atoms' orbitals, made orthogonal by Löwdin's method, and our own script averages over energy, so counts and shares are approximate.", "A shell's centre is the mean energy of the middle 80% of its filled states, over all its element's atoms, and its marks are the means around their 10% and 90% points. Its count includes its share of the bonds, so a formally empty shell has one too.", "Energies are from the Fermi level, and states are counted down to −12 eV, or −17 for Ga 4s and Ga 4p. A shell may have gaps between its marks, so its centre is a mean and needn't be a level. Weight in a distant band can pull a mark far out, and the centre too.", "Densities of states are of both spins, and are converged to about 5%, except beside narrow peaks and in dips. Those at the Fermi level are averaged over about 0.1 eV, so beside a steep edge they take in its tail.", "These states are calculated without spin–orbit coupling, which would split Au 5d."], "caution": "Some of these results are doubtful; see the notes after them.", "values": {"filled_shells": {"Ag 4d": {"electrons_per_atom": 9.8, "centre_eV": -4.71, "lower_mark_eV": -6.3, "upper_mark_eV": -3.0}, "Au 5d": {"electrons_per_atom": 9.7, "centre_eV": -4.44, "lower_mark_eV": -6.4, "upper_mark_eV": -2.5}, "Ga 4s": {"electrons_per_atom": 1.5, "centre_eV": -6.27, "lower_mark_eV": -9.2, "upper_mark_eV": -1.0}, "Ga 4p": {"electrons_per_atom": 2.5, "centre_eV": -4.04, "lower_mark_eV": -7.3, "upper_mark_eV": -0.5}}, "states_at_the_fermi_level_per_eV_per_atom": 0.26, "mean_states_per_eV_per_atom_in_ranges_from_the_fermi_level": {"−1.5 to 0 eV": 0.3, "−0.3 to 0 eV": 0.31, "0 to 0.3 eV": 0.24, "0 to 1.5 eV": 0.28}, "shares_at_the_fermi_level_percent": {"Au 5d": 24, "Ga 4p": 19, "Ga 4s": 7, "Ag 4d": 3, "the rest": 46}, "states_at_the_fermi_level_per_eV_per_atom_of_its_element": {"Ag 4d": 0.053, "Au 5d": 0.084, "Ga 4s": 0.15, "Ga 4p": 0.4}}, "structure": {"cell": {"a": 4.745, "b": 5.869, "c": 9.94}, "sites": [["Ag", "2a", 0, 0, 0], ["Au", "2b", 0.5, 0, 0.1689], ["Au", "2b", 0.5, 0, 0.6689], ["Au", "4d", 0, 0.2501, 0.2501], ["Au", "4e", 0.5, 0.2474, 0.4212], ["Ga", "2a", 0, 0, 0.4985]], "relaxed_in": "r²SCAN", "starting_structure": "a calculated one from the Alexandria database"}, "ground_state": {"method": "r²SCAN", "program": "our DFT code", "energy_above_hull_meV_per_atom": 49, "magnetic_order": "none"}, "notes_on_the_results": {"notes": ["Within 1.5 eV of the Fermi level the density of states, per eV and atom and averaged over about 0.1 eV, is highest (0.36) at −0.60 eV. Within 1.5 eV of the Fermi level it is lowest (0.23) at +0.15 eV.", "The rest of the states lies in shells that aren't named, such as most elements' outer s, or in no orbital, as between the atoms. At the Fermi level it is so large that the named shells are a poor description. Most metals' empty p shells aren't projected on, so their neighbours' counts and shares take in part of that weight."]}, "run_times": {"this_property": ["Our DFT code, r²SCAN single point with density of states (8 atoms, 392 k-points, 2,366-point k-mesh for the density of states): 44 s on 16 vCPUs (AMD EPYC)."]}}